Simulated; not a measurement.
{"formula": "TlCeAgS3", "space_group": "Cmcm", "property": "band gap", "method": {"name": "HSE06, without phonons or spin–orbit coupling, but for the values that name the coupling", "program": "dft", "known_error": "In our three tests on gaps that end in an empty f level, HSE06 without spin–orbit coupling lay 0 to 1.1 eV above the measured optical gap."}, "notes": ["HSE06's band edges were sought on its k-mesh, at points where the ground state's bands lie at or near their edges, and where its own levels pointed to a narrower gap. So a place that symmetry doesn't fix is usually taken from those bands, and is only rough.", "The change that spin–orbit coupling makes to the gap is from HSE06 made self-consistent with it.", "Coordinates of k are in the reciprocal axes of the conventional cell.", "The remaining notes are on the crystal's structure and ground state.", "r²SCAN leaves the 4f electron of trivalent Ce at the Fermi level, which can make an insulator a metal. A partly filled 4f shell has several states in r²SCAN, and a calculation can end in one that is up to 0.1 eV per atom above the lowest."], "caution": "The crystal's structure or ground state is in some doubt; see the notes after the results.", "values": {"band_gap_eV": 1.36, "gap_type": "indirect", "valence_top_at": "Γ", "conduction_bottom_at": "near k = (0.44, 0, 0)", "least_direct_gap_eV": 1.54, "least_direct_gap_at": "Γ", "band_gap_with_spin_orbit_eV": 1.25, "least_direct_gap_with_spin_orbit_eV": 1.41}, "structure": {"cell": {"a": 4.116, "b": 13.442, "c": 10.608}, "sites": [["Tl", "4c", 0, 0.2655, 0.25], ["Ag", "4c", 0, 0.5576, 0.25], ["Ce", "4a", 0, 0, 0], ["S", "4c", 0, 0.9399, 0.25], ["S", "8f", 0, 0.3685, 0.5368]], "relaxed_in": "r²SCAN+rVV10", "starting_structure": "a guess, made by putting other elements into another crystal's structure, and relaxing or resizing it with learned potentials"}, "ground_state": {"method": "r²SCAN+rVV10", "program": "dft", "energy_above_hull_meV_per_atom": 0, "band_gap_eV": 0.72, "band_gap_with_spin_orbit_eV": 0.61, "magnetic_order": "none"}, "notes_on_the_results": {"notes": ["The remaining notes are on the crystal's structure and ground state.", "Its Ce comes out tetravalent, with no moment, which is doubtful in a compound without N, O, F or Cl: in our tests Ce was trivalent in all 30 such compounds that had a gap and a measured structure, though most of their formulas ask for that. So the real crystal, if it exists, may have moments on Ce, and then a narrower gap or none, whatever the method's usual error."]}, "run_times": {"this_property": ["HSE06 single point with band energies, 2 runs (12 atoms): 26 s (12 k-points, bands at 3 k-points) and 3.0 min (81 k-points, bands at 9 k-points) on 16 vCPUs (AMD EPYC).", "HSE06+SOC single point with band energies (12 atoms, 12 k-points, bands at 3 k-points): 2.5 min on 16 vCPUs (AMD EPYC).", "Together these used 95 vCPU-minutes."]}}